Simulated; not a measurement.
{"formula": "Ga2O3", "crystal": "β-Ga2O3", "space_group": "C2/m", "property": "how much a point defect lowers the lattice thermal conductivity", "of": {"defect": "H between the atoms", "charge": 1, "unpaired_electrons": 0, "masses_amu": {"H": 1.0}, "1e20_per_cm3_as_percent_of_the_atoms": 0.11}, "series": ["Defects between the atoms in β-Ga2O3, at a charge of +1, as scatterers of heat", "H between the atoms in β-Ga2O3, at each charge, as a scatterer of heat", "H between the atoms in different crystals, at a charge of +1, as a scatterer of heat"], "method": {"programs": "VASP 6.6.1 for the forces, phono3py 4.13 for three-phonon scattering and the Boltzmann equation, FourPhonon 1.3 for four-phonon scattering, and our own scripts for the sum over the three lowest branches, isotope scattering (by Tamura's formula), relaxations, force constants and T-matrix", "steps": ["The defect's spin and starting structure were taken from a separate search of ours in VASP, among several structures. By that search's energies in r²SCAN, set against HSE06's band edges, this is its stable charge for Fermi levels from 0 to 4.17 eV above the valence-band top, in a gap of 4.2 eV.", "It was relaxed in r²SCAN in supercells of 90 and 160 sites, and from r²SCAN's structure in HSE06 and in PBEsol in 90, each at that method's own lattice constants, in a uniform background charge. Its distances and stretching constants are given for the large supercell in r²SCAN, and for the small one in the other two.", "In each of those, force constants were calculated for the guest and its first neighbours, and for any far-moved or spin-bearing atoms and their neighbours, by moves of ±0.02 Å, with symmetry used for equivalent atoms. In r²SCAN's small supercell that was done for the nearest 15 atoms, out to about the second neighbours, and every method takes the outer ones' part from there. HSE06 and PBEsol take the change from the small supercell to the large one from r²SCAN. Further out, to about 9 Å, the change in the force constants comes from the defect's strain and the pure crystal's third-order constants.", "Each phonon's rate of scattering is the T-matrix's, which holds to all orders for one defect in an endless crystal (after Mingo and others, 2010). It's averaged over the defect's orientations, multiplied by the concentration, and added to the phonon's other rates. A rate that is given for a frequency is a weighted mean over the phonons within about 12% of it, each scaled to it as the fourth power (or within about 20% and as the square, for the pure crystal's). So near a sharp resonance it can be far from the rate at that very frequency. Mass and bonds interfere, so their separate parts don't add up to the whole. A resonance here is a frequency at which one scattering channel's phase shift rises through an odd multiple of π/2, where that channel scatters as strongly as it can. It may be sharp or very broad, and is counted only if the shift goes on by at least 0.1π before it falls back. The shifts are found with the crystal's spectrum smoothed over about 0.2% of its highest frequency, so a resonance that needs a sharper feature of that spectrum, such as a flat band's edge, isn't counted. In 200 tests on coarser grids of frequencies and wavevectors, 96% gave the same result within 3%. In the others the lowest resonance moved by up to 60%, or was found on only one grid.", "The pure crystal was relaxed in each method, at 0 K and with no thermal expansion. HSE06's was relaxed in r²SCAN with the hybrid's change in the forces and stress added, as found in a supercell of 90 atoms.", "Its harmonic force constants come from moving each atom by ±0.02 Å, in r²SCAN in a supercell of 160 atoms. HSE06's and PBEsol's are those, plus the method's own difference from r²SCAN in 90 atoms. Each supercell has one k-point, away from Γ, and a cutoff of 420 eV. The dipoles' long-range part has VASP's Born charges in PBEsol, and the electronic permittivity in r²SCAN from our DFT code. It's multiplied by 1.05 in HSE06 and 0.91 in PBEsol, as fitted to their distant force constants.", "Its third- and fourth-order constants were fitted to the forces in small, randomly shaken supercells, in r²SCAN and in PBEsol. HSE06 has no fit of its own. It takes r²SCAN's, with the third order multiplied by 0.99, the ratio of the two methods' cubic forces in one shaken supercell.", "The conductivity is the lattice's alone, with three-phonon, four-phonon and natural isotope scattering, and is a mean over directions unless one is named. Relaxation times were summed over a mesh of 2,990 wavevectors, except in the three lowest branches, which our own script summed over 6,000 distinct ones that crowd towards Γ. There the three- and four-phonon rates are interpolated, with the three-phonon ones near Γ calculated on meshes two and four times as fine. For longer waves than were calculated, both are taken to fall as the square of the frequency. What the full solution of the Boltzmann equation adds to the relaxation times' result was taken from a mesh of 126 wavevectors, and the tunnelling between branches was added."], "known_error": "This method missed our pass mark against measurements at 300 K. For 11 impurities that give few free carriers, r²SCAN's added thermal resistivity is typically off by a factor of 1.6, either way, where the mark was 1.5. The worst three are off by 2.5 to 3, and the conductivity itself typically by 22%. Of 21 pairs of their samples that differ clearly, 15 are in the right order. A twelfth impurity gave no result. No oxide or interstitial is in that check. It's much worse for dopants that give free carriers. For five in Si, 3C-SiC and GaN, the measured added resistivity is typically four times r²SCAN's, and can be far more, probably because the carriers' own scattering is left out. So these values aren't those of a crystal with that many free carriers. The change in the force constants is cut off beyond the nearest atoms, in every method alike. Against r²SCAN's own forces for a frozen sound wave, on ten dopants, that put the bonds' part of the scattering off by about 10% in the middle of the acoustic band, and by a typical factor of 1.5 (2.7 at worst) at the lowest frequencies tested, either way. Against published calculations of 12 defects, r²SCAN's added resistivity is within 40% for nine. For three shallow dopants it's about two to four times smaller than theirs, which we haven't explained."}, "results": {"r²SCAN": {"mean_conductivity_at_300_K_without_free_carriers_W_per_m_K": {"pure": 19.0, "1e17 per cm³": 19.0, "1e18 per cm³": 19.0, "1e19 per cm³": 18.9, "1e20 per cm³": 17.8, "1e21 per cm³": 13.7}, "defects_per_cm3_that_lower_it_by": {"a tenth": 1.8e+20, "half": "over 1e21"}, "with_1e20_defects_per_cm3": {"fall_at_300_K_percent": 6.2, "added_thermal_resistivity_at_300_K_m_K_per_kW": 3.5, "conductivity_at_300_K_with_part_of_the_scattering_W_per_m_K": {"the change of the bonds alone, as if the guest had no mass": 17.8}, "other_conductivities_W_per_m_K": {"along a, at 300 K": {"pure": 14.1, "with_defects": 13.4}, "along b, at 300 K": {"pure": 24.5, "with_defects": 22.7}, "across a and b, at 300 K": {"pure": 18.6, "with_defects": 17.4}, "at 200 K": {"pure": 32.5, "with_defects": 29.3}, "at 400 K": {"pure": 13.6, "with_defects": 13.0}, "at 600 K": {"pure": 8.71, "with_defects": 8.47}, "with boundaries that limit free paths to 20 nm, at 300 K": {"pure": 6.17, "with_defects": 5.74}, "with boundaries that limit free paths to 100 nm, at 300 K": {"pure": 10.2, "with_defects": 9.37}, "with boundaries that limit free paths to 1000 nm, at 300 K": {"pure": 15.0, "with_defects": 13.9}}, "below_which_half_of_the_heat_is_carried_by_relaxation_times_at_300_K": {"frequency_THz": {"pure": 2.3}, "free_path_nm": {"pure": 79}}, "mean_scattering_rates_of_phonons_at_300_K_per_ns": {"1 THz": {"by_the_defects": 0.071, "by_their_bonds_alone": 0.071, "in_the_pure_crystal": 16}, "1.5 THz": {"by_the_defects": 0.33, "by_their_bonds_alone": 0.33, "in_the_pure_crystal": 36}, "2 THz": {"by_the_defects": 1.3, "by_their_bonds_alone": 1.3, "in_the_pure_crystal": 63}, "3 THz": {"by_the_defects": 6.8, "by_their_bonds_alone": 6.7, "in_the_pure_crystal": 130}, "4 THz": {"by_the_defects": 41, "in_the_pure_crystal": 210}, "6 THz": {"by_the_defects": 45, "by_their_bonds_alone": 45, "in_the_pure_crystal": 320}}}, "lowest_resonance": {"frequency_THz": 5.1}, "the_guest's_neighbours": [{"to": "1 O", "distance_Å": 1.08, "stretching_constant_eV_per_Å2": 12.5}, {"to": "1 O", "distance_Å": 1.39, "stretching_constant_eV_per_Å2": -3.6}, {"to": "2 Ga", "distance_Å": 2.37, "stretching_constant_eV_per_Å2": 2.8}, {"to": "1 Ga", "distance_Å": 2.47, "stretching_constant_eV_per_Å2": 2.1}, {"to": "2 Ga", "distance_Å": 2.52, "stretching_constant_eV_per_Å2": 2.3}], "principal_stiffnesses_against_moving_that_atom_alone_eV_per_Å2": {"H": [6.9, 7.2, 11.0]}}, "HSE06": {"mean_conductivity_at_300_K_without_free_carriers_W_per_m_K": {"pure": 16.4, "1e17 per cm³": 16.4, "1e18 per cm³": 16.4, "1e19 per cm³": 16.3, "1e20 per cm³": 15.6, "1e21 per cm³": 12.4}, "defects_per_cm3_that_lower_it_by": {"a tenth": 2.3e+20, "half": "over 1e21"}, "with_1e20_defects_per_cm3": {"fall_at_300_K_percent": 5.1, "added_thermal_resistivity_at_300_K_m_K_per_kW": 3.2, "conductivity_at_300_K_with_part_of_the_scattering_W_per_m_K": {"the change of the bonds alone, as if the guest had no mass": 15.6}, "other_conductivities_W_per_m_K": {"along a, at 300 K": {"pure": 12.1, "with_defects": 11.6}, "along b, at 300 K": {"pure": 20.9, "with_defects": 19.7}, "across a and b, at 300 K": {"pure": 16.3, "with_defects": 15.5}, "at 200 K": {"pure": 27.7, "with_defects": 25.5}, "at 400 K": {"pure": 11.8, "with_defects": 11.4}, "at 600 K": {"pure": 7.61, "with_defects": 7.45}, "with boundaries that limit free paths to 20 nm, at 300 K": {"pure": 5.65, "with_defects": 5.32}, "with boundaries that limit free paths to 100 nm, at 300 K": {"pure": 9.04, "with_defects": 8.45}, "with boundaries that limit free paths to 1000 nm, at 300 K": {"pure": 13.1, "with_defects": 12.3}}, "below_which_half_of_the_heat_is_carried_by_relaxation_times_at_300_K": {"frequency_THz": {"pure": 2.2}, "free_path_nm": {"pure": 74}}, "mean_scattering_rates_of_phonons_at_300_K_per_ns": {"1 THz": {"by_the_defects": 0.066, "by_their_bonds_alone": 0.066, "in_the_pure_crystal": 21}, "1.5 THz": {"by_the_defects": 0.33, "by_their_bonds_alone": 0.33, "in_the_pure_crystal": 47}, "2 THz": {"in_the_pure_crystal": 82}, "3 THz": {"by_the_defects": 6.0, "by_their_bonds_alone": 6.0, "in_the_pure_crystal": 160}, "4 THz": {"by_the_defects": 38, "by_their_bonds_alone": 38, "in_the_pure_crystal": 280}, "6 THz": {"by_the_defects": 44, "by_their_bonds_alone": 44, "in_the_pure_crystal": 380}}}, "lowest_resonance": {"frequency_THz": 5.2}, "the_guest's_neighbours": [{"to": "1 O", "distance_Å": 1.06, "stretching_constant_eV_per_Å2": 15.4}, {"to": "1 O", "distance_Å": 1.39, "stretching_constant_eV_per_Å2": -3.8}, {"to": "2 Ga", "distance_Å": 2.35, "stretching_constant_eV_per_Å2": 2.9}, {"to": "1 Ga", "distance_Å": 2.48, "stretching_constant_eV_per_Å2": 2.1}, {"to": "2 Ga", "distance_Å": 2.51, "stretching_constant_eV_per_Å2": 2.4}], "principal_stiffnesses_against_moving_that_atom_alone_eV_per_Å2": {"H": [6.9, 7.4, 13.7]}}, "PBEsol": {"mean_conductivity_at_300_K_without_free_carriers_W_per_m_K": {"pure": 17.2, "1e17 per cm³": 17.2, "1e18 per cm³": 17.2, "1e19 per cm³": 16.9, "1e20 per cm³": 15.1, "1e21 per cm³": 10.3}, "defects_per_cm3_that_lower_it_by": {"a tenth": 7.6e+19, "half": "over 1e21"}, "with_1e20_defects_per_cm3": {"fall_at_300_K_percent": 12, "added_thermal_resistivity_at_300_K_m_K_per_kW": 8.0, "conductivity_at_300_K_with_part_of_the_scattering_W_per_m_K": {"the change of the bonds alone, as if the guest had no mass": 15.1}, "other_conductivities_W_per_m_K": {"along a, at 300 K": {"pure": 12.5, "with_defects": 10.9}, "along b, at 300 K": {"pure": 22.4, "with_defects": 19.7}, "across a and b, at 300 K": {"pure": 16.8, "with_defects": 14.7}, "at 200 K": {"pure": 29.1, "with_defects": 23.8}, "at 400 K": {"pure": 12.3, "with_defects": 11.2}, "at 600 K": {"pure": 7.93, "with_defects": 7.45}, "with boundaries that limit free paths to 20 nm, at 300 K": {"pure": 5.83, "with_defects": 5.34}, "with boundaries that limit free paths to 100 nm, at 300 K": {"pure": 9.48, "with_defects": 8.33}, "with boundaries that limit free paths to 1000 nm, at 300 K": {"pure": 13.8, "with_defects": 11.9}}, "below_which_half_of_the_heat_is_carried_by_relaxation_times_at_300_K": {"frequency_THz": {"pure": 2.2}, "free_path_nm": {"pure": 72}}, "mean_scattering_rates_of_phonons_at_300_K_per_ns": {"1 THz": {"by_the_defects": 0.15, "by_their_bonds_alone": 0.15, "in_the_pure_crystal": 18}, "2 THz": {"in_the_pure_crystal": 70}, "3 THz": {"by_the_defects": 19, "by_their_bonds_alone": 21, "in_the_pure_crystal": 140}, "4 THz": {"by_the_defects": 35, "by_their_bonds_alone": 35, "in_the_pure_crystal": 230}, "6 THz": {"by_the_defects": 54, "by_their_bonds_alone": 55, "in_the_pure_crystal": 350}}}, "lowest_resonance": {"frequency_THz": 2.1}, "the_guest's_neighbours": [{"to": "2 O", "distance_Å": 1.21, "stretching_constant_eV_per_Å2": 1.0}, {"to": "4 Ga", "distance_Å": 2.43, "stretching_constant_eV_per_Å2": 2.6}], "principal_stiffnesses_against_moving_that_atom_alone_eV_per_Å2": {"H": [4.1, 7.1, 7.4]}}}, "structure": {"host": {"cell_in_Å": {"r²SCAN": {"a": 12.276, "b": 3.047, "c": 5.822, "β": 103.8}, "HSE06": {"a": 12.285, "b": 3.042, "c": 5.807, "β": 103.736}, "PBEsol": {"a": 12.273, "b": 3.049, "c": 5.811, "β": 103.733}}, "sites_in_r²SCAN": [["Ga", "4i", 0.0907, 0.0, 0.295], ["Ga", "4i", 0.3412, 0.0, 0.1853], ["O", "4i", 0.1647, 0.0, 0.6094], ["O", "4i", 0.1733, 0.0, 0.0629], ["O", "4i", 0.4963, 0.0, 0.7561]], "starting_structure": "a measured one from the Crystallography Open Database"}, "the_guest's_place_in_r²SCAN_as_fractions_of_the_cell": [0.498, 0.0, 0.974], "nearby_atoms_in_r²SCAN_in_Å_from_the_guest_with_x_along_a_and_y_in_the_plane_of_a_and_b": [["H", 0.0, 0.0, 0.0], ["O", 0.18, 0.0, -1.06], ["O", -0.25, 0.0, 1.36], ["Ga", -0.8, -1.59, -1.56], ["Ga", -0.8, 1.59, -1.56], ["Ga", 2.3, 0.0, -0.91], ["Ga", 0.73, 1.55, 1.84], ["Ga", 0.73, -1.55, 1.84], ["O", -2.06, -1.52, -0.2], ["O", -2.06, 1.52, -0.2], ["Ga", -2.28, 0.0, 1.21], ["O", 2.03, -1.51, 0.5], ["O", 2.03, 1.51, 0.5], ["O", 0.27, 3.04, -1.23], ["O", 0.27, -3.04, -1.23]]}, "notes": {"on all the methods": ["These values are for this defect alone, spread at random, with no clusters or precipitates. The higher concentrations may be far more than the crystal can dissolve.", "A charged defect comes with free carriers or with other defects that balance its charge, and their own scattering is left out, as is any heat that carriers conduct. For a shallow dopant, the free carriers can scatter more than the dopant does.", "The charge's pull on the ions is included only within the supercell. In 16 tests in r²SCAN, carrying it on to 11 Å by Coulomb's law typically raised the added resistivity by about 10% (from −4 to +21%), so it's probably a little low here, unless other charges screen that pull. The rates at the lowest frequencies typically rose by half, and at most nearly threefold, while some others fell. In 56 more tests it moved the lowest resonance by over 10% in about a tenth, and at most by a factor of two.", "Spin–orbit coupling is left out.", "In r²SCAN, the added resistivity at 1e20 per cm³ changes by 3.1% without the finest mesh of wavevectors, by relaxation times, and by 0.3% if the second neighbours' own force constants come from the strain alone.", "One of the pure crystal's shear moduli can be found from its long waves in two ways, which elasticity requires to agree. As speeds of sound, they differ by 8% in r²SCAN, probably from errors in the supercell's most distant force constants. ", "The pure crystal's own force constants and scattering rates were calculated once beforehand, in 1,291 core-hours, which the runs below leave out.", "VASP prints its BRMIX warning once in a charged cell's first, rough run, since that starts from neutral atoms' density. That one is harmless."], "on PBEsol": ["The guest is held so loosely that it would move by 0.23 Å (root mean square) along its softest direction at 300 K, against 0.09 Å in the pure crystal. Harmonic force constants describe that poorly, so these values are rough."]}, "run_times": ["r²SCAN relaxation in VASP, 2 runs (91 atoms): 675 to 1,569 s each on 16 vCPUs (AMD EPYC).", "r²SCAN force constants in VASP, 5 runs (91 atoms): 1,555 to 2,697 s each on 16 vCPUs (AMD EPYC).", "the change in the force constants, and the supercell's stability, 4 runs: 2 s each on 4 vCPUs (AMD EPYC).", "r²SCAN relaxation in VASP (161 atoms): 1,583 s on 32 vCPUs (Intel Xeon).", "r²SCAN force constants in VASP, 7 runs (161 atoms): 2,087 to 4,061 s each on 32 vCPUs (AMD EPYC).", "the T-matrix, and the Boltzmann equation in phono3py, 3 runs: 118 to 167 s each on 16 vCPUs (AMD EPYC, Intel Xeon).", "the scattering's phase shifts, for any resonances, 3 runs: 54 to 76 s each on 16 vCPUs (AMD EPYC, Intel Xeon).", "HSE06 relaxation in VASP, 2 runs (91 atoms): 561 to 2,349 s each on 32 vCPUs (AMD EPYC).", "HSE06 force constants in VASP, 7 runs (91 atoms): 2,324 to 3,951 s each on 32 vCPUs (AMD EPYC, Intel Xeon).", "PBEsol relaxation in VASP (91 atoms): 831 s on 16 vCPUs (AMD EPYC).", "PBEsol force constants in VASP (91 atoms): 1,787 s on 16 vCPUs (AMD EPYC)."]}